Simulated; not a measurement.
{"formula": "RbMg4Mn6O15", "space_group": "Im-3m", "property": "electric field gradients and quadrupole couplings", "method": {"name": "r²SCAN+U (U = 1.7 eV on Mn)", "program": "dft", "known_error": "These runs use the DFT code's usual PAW data, as the ground state did."}, "notes": ["The gradients are for atoms at rest. Vzz is the tensor's principal value of largest size. A coupling is the size of eQVzz/h, for the isotope's tabulated quadrupole moment Q (Stone, IAEA, INDC(NDS)-0833, 2021). A site's number counts its element's sites in the structure's order.", "The gradients are those of the magnetic state, whose order, uneven filling of the orbitals or slight distortion can give a site a gradient or an asymmetry that the structure's symmetry forbids. Where it makes a site's atoms differ, the largest is given. An NQR line leaves out the hyperfine field of that order, which would split it.", "The remaining notes are on the crystal's structure and ground state.", "r²SCAN+U can choose the wrong magnetic order, or give one to a crystal that really has none."], "caution": "Some of these results are doubtful; see the notes after them.", "structure": {"cell": {"a": 8.29}, "sites": [["Rb", "2a", 0, 0, 0], ["Mg", "8c", 0.25, 0.25, 0.25], ["Mn", "12d", 0.25, 0, 0.5], ["O", "6b", 0, 0.5, 0.5], ["O", "24h", 0, 0.2697, 0.2697]], "relaxed_in": "r²SCAN+U (U = 1.7 eV on Mn)", "starting_structure": "a calculated one from the Materials Cloud three-dimensional crystals database, as copied in the data set Massive Atomic Diversity"}, "values": {"sites": {"Rb": {"Vzz_1e21_V_per_m2": 0.0}, "Mg": {"Vzz_1e21_V_per_m2": 1.07, "asymmetry": 0.0, "isotope": "25Mg", "quadrupole_coupling_size_MHz": 5.15, "highest_NQR_line_MHz": 1.54}, "Mn": {"Vzz_1e21_V_per_m2": 1.89, "asymmetry": 0.0, "Vzz_axis": "along ⟨100⟩ (towards a neighbouring O)", "isotope": "55Mn", "quadrupole_coupling_size_MHz": 15.1, "highest_NQR_line_MHz": 4.52}, "O1": {"Vzz_1e21_V_per_m2": -11.6, "asymmetry": 0.0, "isotope": "17O", "quadrupole_coupling_size_MHz": 7.16, "highest_NQR_line_MHz": 2.15}, "O2": {"Vzz_1e21_V_per_m2": -4.88, "asymmetry": 0.74, "isotope": "17O", "quadrupole_coupling_size_MHz": 3.02, "highest_NQR_line_MHz": 0.834}}}, "ground_state": {"method": "r²SCAN+U", "program": "dft", "energy_above_hull_meV_per_atom": 0, "magnetic_order": "ferromagnetic"}, "notes_on_the_results": {"notes": ["At Mn, a coarser mesh of k-points changes the gradient by 5%.", "Among the atoms of Mn, Vzz lies along 3 different directions.", "By Löwdin's projections in the DFT code, Mn's d orbitals hold 5.03 electrons, and dxy + dx²−y² − (dxz + dyz)/2 − dz² is −0.17, with z along the axis of Vzz. These counts move charge from anions to cations, so they compare only between sites with like neighbours, and to about 0.03 electron. A positive imbalance makes Vzz more positive, but uneven p orbitals, which aren't counted, often outweigh it.", "At Mg, O1 and O2, a coarser mesh of k-points may change the gradient by up to a quarter, or by 0.04 × 10²¹ V/m² where it is small.", "The remaining notes are on the crystal's structure and ground state.", "The electrons with a U may settle in several states, and this is the lowest that a search found in this cell.", "The crystal comes out as a metal with its U, which suits insulators: a U favours moments, and an order of charges or orbitals that would open a gap can be missed."]}, "run_times": {"this_property": ["r²SCAN+U single point with electric field gradients (26 atoms, 7×7×7 k-mesh, spin-polarised): 2.0 min on 4 vCPUs (Intel Xeon).", "r²SCAN+U single point with electric field gradients on a coarser k-mesh as a check (26 atoms, 6×6×6 k-mesh, spin-polarised): 1.8 min on 4 vCPUs (Intel Xeon).", "r²SCAN+U single point (26 atoms, 6×6×6 k-mesh, spin-polarised): 24 s on 16 vCPUs (AMD EPYC).", "Together these used 22 vCPU-minutes."]}}